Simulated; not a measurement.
{"formula": "Sc2Al", "space_group": "P6_3/mmc", "property": "a calculation that gave no result", "of": "the formation energy and the cohesive energy", "method": {"name": "the RPA on formation and cohesion, starting from the crystal as relaxed in r²SCAN", "program": "VASP 6.6.1", "in_general": "Exact exchange plus correlation in the random-phase approximation (RPA), on r²SCAN's orbitals, for the relaxed crystal, its elements and most free atoms, without vibrations. It takes metals and magnets. In our tests it missed 41 measured formation enthalpies by 0.05 eV per atom on average, and r²SCAN by 0.07. Twelve light insulators' cohesive energies were 0.1 to 0.4 eV per atom below the measurements in Goldzak et al. (2022). VASP gives the exchange and correlation energies. In a second check, our DFT code repeats them for the crystal and most elements, but no free atom. Our own scripts combine and extrapolate runs with several cutoffs, k-meshes, boxes and frozen cores."}, "notes": ["Its times may leave out other runs that it had begun."], "structure": {"cell": {"a": 4.891, "c": 6.167}, "sites": [["Sc", "2a", 0, 0, 0], ["Sc", "2c", "1/3", "2/3", 0.25], ["Al", "2d", "1/3", "2/3", 0.75]], "relaxed_in": "r²SCAN", "starting_structure": "a calculated one from the Materials Project"}, "notes_on_the_results": {"notes": ["Started afresh, as the RPA's runs are, r²SCAN didn't reach the state that it was relaxed in. It changed one Sc atom's moment from 0.3 to 0.0 μB and the cell's net moment from 1.6 to 0.0 μB."]}, "run_times": {"this_calculation": ["Choice of k-meshes: 1 s on 4 vCPUs (AMD EPYC).", "VASP, r²SCAN ground state, 2 runs (6 atoms, spin-polarised): 73 s (12 k-points) and 10 min (12×12×12 k-mesh) on 16 vCPUs (AMD EPYC).", "Together these used 3.1 vCPU-hours."]}}